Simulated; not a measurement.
{"formula": "YScCu2Ge2", "space_group": "P-3m1", "property": "plasma frequency and Fermi velocity", "method": {"name": "r²SCAN", "program": "The DFT code and BoltzTraP2 26.3.1", "known_error": "In our tests on 28 metals, its plasma frequencies missed the measured ones by 13% in the median and were mostly too high, most of all in the magnets Fe and FeSn, at 1.7 and 2.6 times the measured."}, "notes": ["BoltzTraP2 interpolated the bands from 231 irreducible k-points. The sums over the Fermi surface are at 300 K, without spin–orbit coupling. The plasma frequency is Drude's, unscreened. All electrons are taken to have one mean free path λ, which isn't calculated. Correlations that make electrons heavier are left out."], "values": {"plasma_frequency_eV": 2.97, "rms_fermi_velocity_1e5_m_per_s": 4.59, "resistivity_times_mean_free_path_1e-16_ohm_m2": 28.0, "lowest_plasma_frequency_eV": 2.0, "highest_plasma_frequency_eV": 3.36, "resistivity_times_mean_free_path_along_best_axis_1e-16_ohm_m2": 22.7, "resistivity_times_mean_free_path_along_worst_axis_1e-16_ohm_m2": 52.4}, "structure": {"cell": {"a": 4.156, "c": 7.098}, "sites": [["Y", "1a", 0, 0, 0], ["Sc", "1b", 0, 0, 0.5], ["Cu", "2d", "1/3", "2/3", 0.2874], ["Ge", "2d", "1/3", "2/3", 0.7355]], "relaxed_in": "r²SCAN", "starting_structure": "a calculated one from the Alexandria database"}, "ground_state": {"method": "r²SCAN", "program": "dft", "energy_above_hull_meV_per_atom": 20, "magnetic_order": "none"}, "notes_on_the_results": {"notes": ["The plasma frequency is 3.36 eV in the ab plane and 2.00 along c, with a root mean square of 2.97. On their own k-mesh, these sums have 0.28 states per eV and atom at the Fermi level.", "The resistivity times λ is 22.7 × 10⁻¹⁶ Ω m² in the ab plane and 52.4 along c, with a harmonic mean of 28.0."]}, "run_times": {"this_property": ["r²SCAN single point with band energies, 2 runs (6 atoms, 450 k-points): 13 s (bands at 94 k-points) and 17 s (bands at 231 k-points) on 4 vCPUs (AMD EPYC).", "r²SCAN single point with band energies (6 atoms, 450 k-points, bands at 320 k-points): 7 s on 16 vCPUs (AMD EPYC).", "BoltzTraP2, band interpolation and Boltzmann transport, 2 runs (6 atoms): 5 s (5 bands, 94 irreducible k-points) and 5 s (6 bands, 231 irreducible k-points) on 4 vCPUs (AMD EPYC).", "Together these used 4.5 vCPU-minutes."]}}